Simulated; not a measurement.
{"formula": "Rb5Co2O4", "space_group": "P-1", "property": "band gap and magnetic moments under pressure", "method": {"name": "r²SCAN, from cells of slightly less and more volume with the shape and atoms relaxed, at 0 K", "program": "dft", "known_error": "In our tests of r²SCAN on nine mostly stiff crystals without moments, the gap's dE/d ln V was on average 1.0 eV from the measured one and its dE/dP 7 meV per GPa, though a soft crystal's error per GPa can be many times that, and those tests say nothing of a magnet's slopes."}, "notes": ["The remaining notes are on the crystal's structure and ground state.", "r²SCAN can choose the wrong magnetic order, or give one to a crystal that really has none.", "r²SCAN puts the magnetic metals Cr, Fe and Co too low in energy beside many of their compounds, so this crystal's energy above the hull may be too high."], "caution": "Some of these results are doubtful; see the notes after them.", "structure": {"cell": {"a": 6.932, "b": 9.193, "c": 9.569, "alpha": 62.03, "beta": 90, "gamma": 71.86}, "sites": [["Rb", "2i", 0.0989, 0.1692, 0.2215], ["Rb", "2i", 0.0985, 0.5607, 0.2223], ["Rb", "2i", 0.2664, 0.9513, 0.9762], ["Rb", "2i", 0.384, 0.3559, 0.6362], ["Rb", "2i", 0.3765, 0.8342, 0.6146], ["Co", "2i", 0.0171, 0.2078, 0.5791], ["Co", "2i", 0.39, 0.4248, 0.971], ["O", "2i", 0.1838, 0.8027, 0.3082], ["O", "2i", 0.2312, 0.2076, 0.4808], ["O", "2i", 0.3167, 0.2663, 0.9558], ["O", "2i", 0.3143, 0.6441, 0.9489]], "relaxed_in": "r²SCAN", "starting_structure": "a calculated one from the Materials Project"}, "values": {"gap_slope_with_pressure_meV_per_GPa": -30.5, "gap_slope_with_log_volume_eV": 0.82, "least_direct_gap_slope_with_log_volume_eV": 0.75, "log_moment_slope_with_log_volume": 0.17, "hydrostatic_bulk_modulus_GPa": 27.0}, "ground_state": {"method": "r²SCAN", "program": "dft", "energy_above_hull_meV_per_atom": 4, "band_gap_eV": 0.8, "magnetic_order": "antiferromagnetic"}, "notes_on_the_results": {"notes": ["With 2% less and more volume (steps of 0.02 in ln V), and the shape and atoms relaxed, in the same magnetic order, the pressure changes by +0.58 and −0.50 GPa, which is a bulk modulus of 27.0 GPa. Each 1% of volume changes a by 0.07%, b by 0.38% and c by 0.46%, and the angles too.", "The r²SCAN gap changes by −14 meV when squeezed and by +19 meV when stretched, so dE/d ln V is 0.82 eV and dE/dP is −30.5 meV per GPa.", "The least direct gap changes by −12 meV when squeezed and by +18 meV when stretched, so its dE/d ln V is 0.75 eV and its dE/dP is −27.7 meV per GPa.", "The integral of the spin density's size, which is 0.48 μB per atom, changes by −0.33% when squeezed and by +0.35% when stretched, so d ln m/d ln V is 0.17.", "A slope of under 1 eV in the volume is within the method's error, so even its sign is unsure.", "The remaining notes are on the crystal's structure and ground state.", "Without a U, the gap in r²SCAN of a compound with moments on an open d shell can be several times too narrow."]}, "run_times": {"this_property": ["r²SCAN relaxation in a fixed cell, 11 runs (22 atoms, 80 k-points, spin-polarised): from 2.7 min (2 steps) to 6.8 min (5 steps) on 16 vCPUs (AMD EPYC), summing to 58 min.", "r²SCAN single point with band energies, 3 runs (22 atoms, 80 k-points, spin-polarised): from 2.1 min to 2.3 min (both of those: bands at 80 k-points) on 16 vCPUs (AMD EPYC), summing to 6.5 min.", "Together these used 17 vCPU-hours."]}}